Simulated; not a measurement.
{"formula": "Rb4TlO3", "space_group": "Cc", "property": "magnetic ground state among collinear orders", "method": {"name": "r²SCAN+rVV10", "program": "dft", "known_error": "On insulators without a U in our tests, it told rightly whether a magnet has a net moment or is an antiferromagnet in 124 of 135, missed measured ordered moments by 0.4 μB on average, and gave an order to 9 of 22 that really have none. Its competing phases and elements may have used any of our builds. Put on one zero, their energies agreed within 0.13 meV per atom in nine of ten, but about one magnetic run in fifty ended in another state."}, "notes": ["The moments are spins alone, and a site's is that within a sphere whose radius is about 0.4 of its atom's shortest bond.", "A label such as O1 counts that element's sites, in the structure's order.", "The values with spin–orbit coupling rest on a further run, with no atom moved and the spins started along c. All the others leave it out."], "caution": "Some of these results are doubtful; see the notes after them.", "structure": {"cell": {"a": 12.581, "b": 6.815, "c": 10.236, "beta": 114.39}, "sites": [["Rb", "4a", 0, 0.1474, 0], ["Rb", "4a", 0.0808, 0.3268, 0.6897], ["Rb", "4a", 0.196, 0.2075, 0.3985], ["Rb", "4a", 0.2718, 0.3476, 0.0931], ["Tl", "4a", 0.377, 0.1778, 0.7722], ["O", "4a", 0.031, 0.4892, 0.4207], ["O", "4a", 0.2136, 0.0058, 0.6696], ["O", "4a", 0.3114, 0.433, 0.8536]], "relaxed_in": "r²SCAN+rVV10", "starting_structure": "a calculated one from the Alexandria database"}, "values": {"magnetic_order": "antiferromagnetic", "kind_of_order_is_decided_in_this_method": true, "net_moment_μB_per_formula_unit": 0.0, "site_moments_μB": {"Tl": [0.04, -0.04], "O1": [0.22, -0.22], "O2": [0.14, -0.14], "O3": [0.18, -0.18]}, "with_spin_orbit": {"sizes_of_spin_moments_μB": {"O": 0.18}}, "without_it_on_the_same_k_points": {"sizes_of_spin_moments_μB": {"O": 0.18}}, "list_of_orders": [{"order": "the ground state's order (spins opposed in none of the O1–O3 pairs at 3.90 Å and all at 4.40 Å)", "energy_meV_per_magnetic_atom": -6.1}, {"order": "spins opposed in all of the O1–O3 pairs at 3.90 Å and none at 4.40 Å", "energy_meV_per_magnetic_atom": -4.9}, {"order": "spins opposed in all of the O1–O3 pairs at 3.90 Å and all at 4.40 Å", "energy_meV_per_magnetic_atom": -3.3}, {"order": "parallel spins", "energy_meV_per_magnetic_atom": 0}]}, "ground_state": {"method": "r²SCAN+rVV10", "program": "dft", "energy_above_hull_meV_per_atom": 84}, "notes_on_the_results": {"notes": ["By their coarse meshes of k-points, the list's energies can be several meV off.", "Spins are parallel out to 3.90 Å, and opposed in all of the O1–O2 pairs at 4.22 Å and in none of the O2–O3 pairs at 4.29 Å.", "This is the lowest state found from ten collinear starts. The list's distances and energies, per O, are from rougher runs with fewer k-points, on the structure relaxed from parallel spins. With the full k-points, and relaxed only where that promised a gain, this state lies 6.0 meV per O below parallel spins. Relaxing this order promised next to no gain, so its structure is the one to which the parallel start relaxed. The list leaves out the state without moments, which lies at +43. In the list, the state at 0 is a metal.", "Where a spin is spread over several atoms, as here, the gap in r²SCAN+rVV10 was typically about half of HSE06's in our tests.", "By the formula's charges, its Tl has a partly filled s shell, so in the real crystal those ions may split into two valences, and have no moments. In our tests the lowest forms of BaBiO₃, SrBiO₃ and BiO₂ had two Bi sites and no moments."]}}